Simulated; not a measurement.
{"formula": "HfGa3", "space_group": "I4/mmm", "property": "pair of antisites", "of": {"defect": "Ga and Hf on each other's sites", "charge": 0}, "method": {"name": "r²SCAN supercell, relaxed in a fixed cell", "program": "dft", "known_error": "It wasn't checked against measurement; in our tests larger cells changed it by up to 0.52 eV, and may change it by more where the two atoms aren't neighbours or leave their sites."}, "notes": ["Two nearby atoms of unlike elements, from among Ga and Hf, were exchanged in a supercell of 48 atoms that repeats every 9.3 Å, and all atoms were relaxed in the fixed cell.", "An element's sites are numbered in the order in which the structure lists them.", "The values leave out spin–orbit coupling."], "values": {"energy_to_exchange_two_nearby_atoms_eV": 2.73}, "structure": {"cell": {"a": 3.858, "c": 9.023}, "sites": [["Hf", "2a", 0, 0, 0], ["Ga", "2b", 0, 0, 0.5], ["Ga", "4d", 0, 0.5, 0.25]], "relaxed_in": "r²SCAN", "starting_structure": "a measured one from the Crystallography Open Database"}, "ground_state": {"method": "r²SCAN", "program": "dft", "energy_above_hull_meV_per_atom": 0, "magnetic_order": "none"}, "notes_on_the_results": {"notes": ["The cheapest pair is Ga1–Hf (2.73 Å), whose exchange takes 2.73 eV.", "The mean distance to the atoms that were nearest to each site goes from 2.89 to 2.97 Å with Hf on Ga1's site (3 Hf and 9 Ga, which end at 2.78 to 3.19 Å) and from 2.89 to 2.98 Å with Ga on Hf's site (1 Hf and 11 Ga, which end at 2.53 to 3.62 Å). Those atoms are each site's nearest before the swap, and needn't be so afterwards. The distances that shorten by 0.4 Å or more, to under 3.6 Å, are 2 Ga–Hf from 3.86 to 3.37 Å. One Ga atom moves by 0.6 Å.", "The final run's finer k-points raised the swap's energy by 0.12 eV, which is included. One Ga lies 5.3 Å away, about as far as the supercell reaches, yet its bond to one Ga, which is 4.9 Å from the defect, goes from 2.97 to 2.87 Å. So the distortion may be that of the defect and its copies together, and a lone one's may differ. A learned potential (PET-OMat) gave DFT its first guesses, and found no other low minimum by pushing the atoms around this pair, leaving aside any in which it goes back. Also relaxed: Ga2–Hf (2.97 Å), 0.77 eV higher. That comparison is only on the relaxation's coarser k-points."]}, "run_times": {"this_property": ["The learned potential PET-OMat, relaxations of a supercell with an antisite pair (48 atoms, 2 defect positions): 25 s on 16 vCPUs (AMD EPYC).", "r²SCAN relaxation in a fixed cell, 3 runs (48 atoms, 24 k-points): from 54 s (4 steps) to 1.9 min (8 steps) on 16 vCPUs (AMD EPYC), summing to 4.0 min.", "r²SCAN single point, 2 runs: 18 s (4 atoms, 2,016 k-points) and 2.9 min (48 atoms, 168 k-points) on 16 vCPUs (AMD EPYC).", "r²SCAN single point (4 atoms, 288 k-points): 6 s on 4 vCPUs (AMD EPYC).", "Together these used 2.0 vCPU-hours.", "Its runs, timed or not, include those on the perfect crystal."]}}